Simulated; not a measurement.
{"formula": "LaTiO2N", "space_group": "I2_12_12_1", "property": "large polarons", "method": {"name": "r²SCAN, by Fröhlich's model and Feynman's solution of it, from the band masses, the Born charges and the vibrations at Γ", "program": "dft", "known_error": "In our tests on six simple semiconductors and halides, the electrons' coupling lay within 20% of the value that follows from measurements in five (listed by Devreese, arXiv:cond-mat/0004497) and was half of it in CuCl (whose measured phonon we took from memory), and holes, edges of d or f bands and compounds of Pb, Bi or Po weren't tested."}, "notes": ["Masses are in electron masses, at the polar phonons' energy from each band edge, and α is the Fröhlich coupling. The model leaves out short-range forces, which can trap a carrier whatever its α.", "Here k is in the reciprocal vectors of the cell that is given.", "The remaining notes are on the crystal's structure and ground state.", "The gap in r²SCAN is typically 20 to 30% too narrow, by our tests."], "caution": "Some of these results are doubtful; see the notes after them.", "structure": {"cell": {"a": 5.614, "b": 5.629, "c": 7.778}, "sites": [["La", "4b", 0.25, 0.0072, 0], ["Ti", "4a", 0.7302, 0, 0.25], ["O", "4b", 0.25, 0.5727, 0], ["O", "4c", 0, 0.25, 0.2062], ["N", "4c", 0, 0.25, 0.7849]], "relaxed_in": "r²SCAN", "starting_structure": "a calculated one from the Materials Project"}, "values": {"electron_frohlich_coupling": null, "electron_polaron_binding_meV": null, "electron_polaron_mass_m_e": null, "hole_frohlich_coupling": null, "hole_polaron_binding_meV": null, "hole_polaron_mass_m_e": null, "mean_longitudinal_polar_phonon_meV": null}, "ground_state": {"method": "r²SCAN", "program": "dft", "energy_above_hull_meV_per_atom": 0, "magnetic_order": "none"}, "notes_on_the_results": {"notes": ["A vibration at Γ is imaginary, at 65i cm⁻¹, so the crystal would distort. That vibration's kinetic energy is 50% Ti and 44% O.", "ε∞ is 7.71. What follows is for the undistorted crystal, and leaves out any vibration that stays imaginary with the long wave's own field. By the others, 1/ε∞ − 1/ε₀, as a mean over directions, is 0.134. The longitudinal polar modes that screen most lie between 26 and 97 meV. One mean stands for them only roughly. Of all this, only ε∞ counts as a value.", "Electrons, at Γ: the conductivity mass is 0.94, and α uses ⟨√m⟩² = 1.1. Summed over the polar modes, α is 2.35, and with a mean phonon of 60 meV the length √(ħ/2mω) is 7.5 Å. The polaron is bound by 147 meV, and its mass is 1.6. With the band's anisotropy, the coupling is taken to add to the polaron's mass as α = 2.69 would in a round band. By direction and band, the masses run from about 0.62 to 5.8 or more, so one mass stands for them only roughly. Another valley at a point near k = (0, 0, 0.96), 0.08 eV further from the gap, is left out. None of these numbers for the electrons counts as a value, since the crystal would distort.", "Holes, at a point near k = (0, 0, 0.66): the conductivity mass is 1.0, and α uses ⟨√m⟩² = 1.3. Summed over the polar modes, α is 2.58, and with a mean phonon of 59 meV the length √(ħ/2mω) is 7.0 Å. The polaron is bound by 159 meV, and its mass is 2.3. With the band's anisotropy, the coupling is taken to add to the polaron's mass as α = 3.59 would in a round band. By direction and band, the masses run from about 0.50 to 9.5 or more, so one mass stands for them only roughly. None of these numbers for the holes counts as a value, since the crystal would distort."]}, "run_times": {"this_property": ["r²SCAN DFPT Γ-point phonons, permittivity and Born charges with their ground state (10 atoms, 5×5×5 k-mesh, further k-points of its own for the field's response): 3.3 min on 4 vCPUs (Intel Xeon 6975P-C).", "r²SCAN single point with band energies, 8 runs (10 atoms, 4×4×4 k-mesh): from 7 s (bands at 56 k-points) to 21 s (bands at 34 k-points) on 4 vCPUs, summing to 1.8 min.", "Together these used 20 vCPU-minutes."]}}